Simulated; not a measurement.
{"formula": "TiPtGe", "space_group": "Pnma", "property": "Seebeck coefficient against doping and temperature", "of": {"carriers": "holes"}, "method": {"name": "Boltzmann equation at a constant relaxation time, on r²SCAN's bands with spin–orbit coupling", "program": "The DFT code and BoltzTraP2 26.3.1", "known_error": "In our tests on six undoped semimetals at 300 K, it had the wrong sign in four, and missed the measured coefficients by 9 to 177 μV/K. In later tests with the DFT code on ScAs and WSi₂, whose bands overlap by over 1 eV, it had the right signs, and missed their small coefficients by up to 7 μV/K. Our only test on a doped crystal whose bands overlap by over 0.1 eV in r²SCAN was Cu₃SbSe₄, which is really a semiconductor, and there it missed measured coefficients by up to 340 μV/K."}, "notes": ["BoltzTraP2 interpolated the bands from 500 k-points that symmetry leaves distinct, and misses further points near the edges by about 1 meV.", "Each mass is that of one parabolic band with as many holes and the same conductivity or Seebeck coefficient. Those are of the holes alone, and count the undoped crystal's own among them.", "The values without an axis are for grains of all orientations side by side.", "While one sign of carrier conducts, the coefficient depends on how the relaxation time changes with energy, and not on its length. The second set of values has scattering in proportion to the density of states, which in doped crystals missed measurements by more, nearly always falling short, and sometimes had the wrong sign. Among undoped semimetals it had the measured sign in CoSi, NbP, NbAs, TaAs and ScAs, but on r²SCAN's bands not in Fe₂VAl.", "Doping only moves the Fermi level in the static crystal's bands, which is crude at 10²¹ per cm³. Phonon drag and polarons are left out, and whether the crystal can be so doped or so heated isn't calculated."], "caution": "Some of these results are doubtful; see the notes after them.", "structure": {"cell": {"a": 6.406, "b": 3.88, "c": 7.516}, "sites": [["Ti", "4c", 0.0314, 0.25, 0.1819], ["Pt", "4c", 0.1458, 0.25, 0.5648], ["Ge", "4c", 0.2451, 0.25, 0.8788]], "relaxed_in": "r²SCAN", "starting_structure": "a calculated one from the Materials Cloud three-dimensional crystals database, as copied in the data set Massive Atomic Diversity"}, "values": {"net_doping_per_cm3": [1e+18, 1e+19, 1e+20, 1e+21], "seebeck_coefficient_microvolt_per_K": {"300 K": [25, 28, 54, 67], "600 K": [14, 15, 27, 78], "900 K": [12, 12, 18, 59]}, "seebeck_coefficient_with_scattering_by_density_of_states_microvolt_per_K": {"300 K": [-26, -26, -23, -5], "600 K": [-29, -29, -29, -20], "900 K": [-20, -20, -21, -22]}, "seebeck_coefficient_by_axis_microvolt_per_K": {"a": {"300 K": [50, 52, 69, 68], "600 K": [54, 55, 64, 89], "900 K": [47, 48, 52, 80]}, "b": {"300 K": [6, 9, 37, 68], "600 K": [-6, -4, 9, 82], "900 K": [5, 6, 12, 63]}, "c": {"300 K": [26, 30, 61, 65], "600 K": [6, 7, 18, 62], "900 K": [-8, -8, -3, 33]}}, "conductivity_over_relaxation_time_1e18_per_ohm_m_s": {"300 K": [12, 12, 13, 32], "600 K": [20, 20, 20, 28], "900 K": [27, 27, 27, 31]}, "conductivity_over_relaxation_time_by_axis_1e18_per_ohm_m_s": {"a": {"300 K": [11, 11, 12, 29], "600 K": [16, 16, 16, 26], "900 K": [21, 21, 21, 26]}, "b": {"300 K": [15, 15, 15, 33], "600 K": [25, 25, 25, 33], "900 K": [35, 35, 35, 38]}, "c": {"300 K": [12, 12, 13, 33], "600 K": [20, 20, 20, 27], "900 K": [26, 26, 26, 28]}}, "undoped_seebeck_coefficient_microvolt_per_K": {"300 K": 25, "600 K": 13, "900 K": 12}, "undoped_seebeck_coefficient_with_scattering_by_density_of_states_microvolt_per_K": {"300 K": -26, "600 K": -29, "900 K": -20}, "undoped_seebeck_coefficient_by_axis_microvolt_per_K": {"a": {"300 K": 50, "600 K": 54, "900 K": 47}, "b": {"300 K": 6, "600 K": -6, "900 K": 5}, "c": {"300 K": 26, "600 K": 6, "900 K": -8}}, "undoped_conductivity_over_relaxation_time_1e18_per_ohm_m_s": {"300 K": 12, "600 K": 20, "900 K": 27}, "undoped_conductivity_over_relaxation_time_by_axis_1e18_per_ohm_m_s": {"a": {"300 K": 11, "600 K": 16, "900 K": 21}, "b": {"300 K": 15, "600 K": 25, "900 K": 35}, "c": {"300 K": 12, "600 K": 20, "900 K": 26}}, "undoped_carriers_of_each_sign_per_cm3": {"300 K": 1.2e+20, "600 K": 3.1e+20, "900 K": 6.4e+20}, "fermi_level_below_the_valence_band_top_eV": {"300 K": [0.07, 0.07, 0.09, 0.16], "600 K": [0.06, 0.06, 0.07, 0.14], "900 K": [0.05, 0.05, 0.05, 0.11]}, "conductivity_mass_in_electron_masses": {"300 K": [0.56, 0.56, 0.6, 0.91], "600 K": [0.97, 0.98, 1.0, 1.2], "900 K": [1.4, 1.4, 1.5, 1.6]}, "seebeck_mass_in_electron_masses": {"300 K": [2.1, 2.1, 2.3, 2.6], "600 K": [2.5, 2.5, 2.5, 2.5], "900 K": [2.5, 2.5, 2.5, 2.5]}, "highest_power_factor_over_relaxation_time_1e10_W_per_m_K2_s": {"300 K": 16, "600 K": 17, "900 K": 11}, "doping_at_that_power_factor_per_cm3": {"300 K": 7e+20, "600 K": 1e+21, "900 K": 1e+21}, "seebeck_coefficient_at_that_power_factor_microvolt_per_K": {"300 K": 80, "600 K": 78, "900 K": 59}, "overlap_of_these_bands_eV": 0.14}, "ground_state": {"method": "r²SCAN", "program": "dft", "energy_above_hull_meV_per_atom": 131, "magnetic_order": "none"}, "notes_on_the_results": {"notes": ["The undoped crystal's own electrons and holes change the coefficient by 10 μV/K or more up to 10²⁰ per cm³ at 300 K, up to 10²¹ at 600 K and up to 10²¹ at 900 K, and the second set's often at heavier doping and lower temperature too. Those values hang on the overlap, and on giving electrons and holes the same relaxation time. HSE06 gives these bands no gap.", "The bands have an overlap of 0.14 eV, against an overlap of 0.19 eV without spin–orbit coupling. A narrow gap or an overlap can change much with the method, and these results with it.", "Within 0.3 eV of their top, the valence bands have maxima at a point near k = (0.32, 0, 0) (2 valleys), at a point near k = (0, 0, 0.31) (2 valleys, 0.07 eV lower), at a point near k = (0.32, 0.15, 0.29) (8 valleys, 0.08 eV lower) and at a point near k = (0.5, 0.11, 0.1) (2 valleys, 0.19 eV lower). Here k is in the reciprocal axes of the conventional cell. Valleys with a barrier of under 15 meV between them count as one.", "If the real crystal has a gap, even HSE06 may leave it too narrow or closed, since the structure was relaxed without one, which can move the bonds that set it.", "The undoped values hang on the overlap, and the coefficient above all on the assumption that electrons and holes have the same relaxation time. At 300, 600 and 900 K the two sets disagree even in its sign, so the bands alone don't settle it.", "The highest power factor is sought among the dopings of 10¹⁷ to 10²¹ per cm³ that give the coefficient the carriers' own sign, and leave the Fermi level within 0.5 eV of the overlap. At 600 and 900 K it is still rising at one of those limits. At 300, 600 and 900 K its coefficient is under 100 μV/K in size, so the carriers' own conduction of heat would leave a poor thermoelectric.", "The remaining notes are on the crystal's structure and ground state.", "The crystal lies 131 meV per atom above another structure of this formula, one from the Materials Project in space group F-43m.", "The ground state's bands, in r²SCAN, touch or overlap only slightly, and that functional can close a real gap."]}, "run_times": {"this_property": ["r²SCAN+SOC single point with band energies, 5 runs (12 atoms, 280 k-points): from 31 s (bands at 52 k-points) to 52 s (bands at 169 k-points) on 16 vCPUs (AMD EPYC), summing to 3.6 min.", "BoltzTraP2, band interpolation and Boltzmann transport (12 atoms, 14 bands, 500 irreducible k-points): 21 s on 4 vCPUs (AMD EPYC).", "BoltzTraP2, band interpolation and search for valleys (12 atoms, 14 bands, 500 irreducible k-points): 17 s on 4 vCPUs (AMD EPYC).", "Together these used 60 vCPU-minutes."]}}